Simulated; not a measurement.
{"formula": "Cr2Pd3Pt3", "space_group": "Pmmm", "property": "electric field gradients and quadrupole couplings", "method": {"name": "r²SCAN", "program": "our DFT code", "known_error": "These runs use our DFT code's usual PAW data, as the ground state did."}, "notes": ["The gradients are for atoms at rest. Vzz is the tensor's principal value of largest size. A coupling is the size of eQVzz/h, for the isotope's tabulated quadrupole moment Q (Stone, IAEA, INDC(NDS)-0833, 2021). A site's number counts its element's sites in the structure's order.", "Spin–orbit coupling is left out, which can move the gradients at and beside Pt. In our tests it moved some heavy elements' by next to nothing, and Bi's in Bi₂Se₃ by over half.", "The gradients are those of the magnetic state, whose order, uneven filling of the orbitals or slight distortion can give a site a gradient or an asymmetry that the structure's symmetry forbids. Where it makes a site's atoms differ, the largest is given. An NQR line leaves out the hyperfine field of that order, which would split it.", "The remaining notes are on the crystal's structure and ground state.", "r²SCAN puts the magnetic metals Cr, Fe and Co too low in energy beside many of their compounds, so one that has been made can seem unstable, most of all where that element is among its competing phases.", "r²SCAN can give a metal moments that are too large, or that the real one lacks, and can choose the wrong order."], "caution": "Some of these results are doubtful; see the notes after them.", "values": {"sites": {"Cr": {"Vzz_1e21_V_per_m2": null}, "Pd1": {"Vzz_1e21_V_per_m2": -3.61, "asymmetry": 0.28, "isotope": "105Pd", "quadrupole_coupling_size_MHz": 57.6, "highest_NQR_line_MHz": 17.0}, "Pd2": {"Vzz_1e21_V_per_m2": -3.29, "asymmetry": 0.4, "isotope": "105Pd", "quadrupole_coupling_size_MHz": 52.4, "highest_NQR_line_MHz": 15.3}, "Pt1": {"Vzz_1e21_V_per_m2": -6.34, "asymmetry": 0.1, "Vzz_axis": "along b"}, "Pt2": {"Vzz_1e21_V_per_m2": -6.44, "asymmetry": 0.34, "Vzz_axis": "along b"}, "Pt3": {"Vzz_1e21_V_per_m2": -6.64, "asymmetry": 0.09, "Vzz_axis": "along a"}}}, "structure": {"cell": {"a": 3.901, "b": 3.89, "c": 7.808}, "sites": [["Cr", "2q", 0, 0, 0.2508], ["Pd", "1e", 0, 0.5, 0], ["Pd", "2t", 0.5, 0.5, 0.2486], ["Pt", "1b", 0.5, 0, 0], ["Pt", "1d", 0.5, 0, 0.5], ["Pt", "1g", 0, 0.5, 0.5]], "relaxed_in": "r²SCAN", "starting_structure": "a calculated one from the Alexandria database"}, "ground_state": {"method": "r²SCAN", "program": "our DFT code", "energy_above_hull_meV_per_atom": 25, "magnetic_order": "antiferromagnetic"}, "notes_on_the_results": {"notes": ["In 10²¹ V/m², Vzz comes out as −0.11 (asymmetry 0.30) at Cr. That isn't given as a value, since it changes much with the k-points.", "By Löwdin's projections in our DFT code, Pt1's d orbitals hold 9.04 electrons, and dxy + dx²−y² − (dxz + dyz)/2 − dz² is +0.04, with z along the axis of Vzz; Pt2's d orbitals hold 9.01 electrons, and dxy + dx²−y² − (dxz + dyz)/2 − dz² is +0.05, with z along the axis of Vzz; Pt3's d orbitals hold 9.02 electrons, and dxy + dx²−y² − (dxz + dyz)/2 − dz² is +0.04, with z along the axis of Vzz. These counts move charge from anions to cations, so they compare only between sites with like neighbours, and to about 0.03 electron. A positive imbalance makes Vzz more positive, but uneven p orbitals, which aren't counted, often outweigh it.", "The gradient at Pd1, Pd2, Pt1, Pt2 and Pt3 is what is left of large parts that cancel. In our repeats of gradients over 0.3 × 10²¹ V/m² that passed our other checks, our DFT code's and VASP's sizes differed by over a quarter at 3 of 36 sites of Pd.", "At Pd1 and Pd2, a coarser mesh of k-points may change the gradient by up to a quarter, or by 0.04 × 10²¹ V/m² where it is small.", "We haven't compared a gradient at Pt1, Pt2 and Pt3 with measurement, so the known error doesn't cover it.", "The remaining notes are on the crystal's structure and ground state.", "The crystal lies 25 meV per atom above another structure of this formula, one from our own calculations in space group P4/mmm."]}, "run_times": {"this_property": ["Our DFT code, r²SCAN single point with electric field gradients (16 atoms, 768 k-points, spin-polarised): 3.2 min on 16 vCPUs (Intel Xeon).", "Our DFT code, r²SCAN single point with electric field gradients on a coarser k-mesh as a check (16 atoms, 392 k-points, spin-polarised): 38 s on 16 vCPUs (Intel Xeon).", "Our DFT code, r²SCAN single point (16 atoms, 392 k-points, spin-polarised): 79 s on 16 vCPUs (AMD EPYC).", "Together these used 82 vCPU-minutes."]}}